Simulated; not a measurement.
{"formula": "Ga3AlAs4", "space_group": "P-43m", "property": "a dopant's or impurity's charge states, levels and formation energy", "of": {"defect": "C on As's site"}, "series": ["Guests on As's site in Ga3AlAs4 (P-43m)", "C on As's site in different crystals"], "results": {"r²SCAN": {"method": {"name": "r²SCAN supercell at one k-point, searched from several starting structures in PBEsol, corrected for its size, and set against HSE06's band edges, with the energies of the states that are stable or nearly so from a larger supercell of 96 atoms at four k-points", "program": "VASP 6.6.1 for the supercells and the alignment of the band edges, and our DFT code for the host's permittivities, gap in HSE06 and competing phases, with our own scripts for the search, the relaxations and the size correction", "known_error": "As it's run here, 23 levels of single acceptors were 0.20 eV from measured ones on average, or 48% of their mean depth, and mostly too deep. It gave no value for 1 more, which may be the harder ones. The tests of the method as it's run here weren't blind: the calculation, and our rules for which values count, were refined after results on those cases had been seen, though nothing was fitted to them. With earlier builds and no larger supercell, a blind test missed our pass mark on 15 acceptors, whose depths were 0.20 eV from measured ones on average (75% of the mean depth), and mostly too large. Formation energies were checked only for 8 interstitial 3d metals in Si, and were 0.43 eV (16%) from measured ones on average, and mostly too low.", "formation_energies": "They are VASP's, all shifted by under 0.01 eV, which is our DFT code's difference from it on single points at a charge of −1, each with its own elements. That is because VASP's PAW files here are lighter."}, "values": {"host_band_gap_in_HSE06_eV": 1.67, "stable_charges": [0, -1], "transition_levels": [{"charges": "0/-1", "rests_on": "a hydrogen-like model with r²SCAN's band mass", "above_valence_band_eV": 0.04, "below_conduction_band_eV": 1.63, "kind": "shallow acceptor"}], "formation_energy_with_fermi_level_at_valence_band_top_eV": {"0": 2.17, "-1": 2.21}, "formation_energy_with_fermi_level_in_mid_gap_eV": 1.37, "growth_for_these_energies": {"favours_the_defect": "most", "chemical_potentials_from_elements_at_0_K_eV": {"C": 0.0, "As": -0.86}, "in_equilibrium_with": ["elemental C", "solid Al₄C₃ from the Materials Project", "solid AlAs from the Materials Project"]}}, "bader_charges": {"method": "Bader's partition of r²SCAN's density in our DFT code, on VASP's structures and spins, in units of e. They are usually much smaller than formal charges.", "by_the_cell's_charge": {"−1": {"guest": -1.8, "atom_that_it_replaces": -1.1, "nearest_neighbours": [{"element": "Ga", "count": 3, "mean_charge": 0.92, "in_the_perfect_crystal": 0.77}, {"element": "Al", "count": 1, "mean_charge": 2.16, "in_the_perfect_crystal": 2.1}]}}}, "second_code": {"method": "Our DFT code repeated the stable states in r²SCAN as single points on VASP's structures and spins, with its own PAW files and its own energies of the elements. It then searched each for a lower electronic state, with the spin free and the atoms held. The structures, the band edges, any change in a larger supercell and any hydrogen-like estimate are taken from the first calculation, so those aren't checked.", "formation_energy_from_the_elements_in_mid_gap": {"VASP_eV": 2.23, "dft_eV": 2.24, "difference_as_percent": 0.2}, "search_by_charge": {"−1": "It found no state more than 0.05 eV lower."}}}, "HSE06": {"method": {"name": "HSE06 supercell at one k-point, with the atoms relaxed from where r²SCAN left them after a search in PBEsol, and corrected for its size, with r²SCAN's changes of energy in a larger supercell of 96 atoms at four k-points", "program": "Our DFT code, after the semilocal runs in VASP 6.6.1, with our own scripts for the search, the relaxations and the size correction", "known_error": "As it's run here, 22 levels of single acceptors were 0.12 eV from measured ones on average, or 29% of their mean depth. It gave no value for 2 more, which may be the harder ones. The tests of the method as it's run here weren't blind: the calculation, and our rules for which values count, were refined after results on those cases had been seen, though nothing was fitted to them."}, "values": {"host_band_gap_eV": 1.67, "stable_charges": [0, -1], "transition_levels": [{"charges": "0/-1", "rests_on": "a hydrogen-like model with r²SCAN's band mass", "above_valence_band_eV": 0.04, "below_conduction_band_eV": 1.63, "kind": "shallow acceptor"}]}}, "DD-RSH-CAM": {"method": {"name": "DD-RSH-CAM supercell at one k-point, with the atoms relaxed from where r²SCAN left them after a search in PBEsol, and corrected for its size, with r²SCAN's changes of energy in a larger supercell of 96 atoms at four k-points", "program": "Our DFT code, after the semilocal runs in VASP 6.6.1, with our own scripts for the search, the relaxations and the size correction", "known_error": "As it's run here, 20 levels of single acceptors were 0.53 eV from measured ones on average, or 122% of their mean depth, and mostly too deep. We count that as a miss. It gave no value for 4 more, which may be the harder ones. The tests of the method as it's run here weren't blind: the calculation, and our rules for which values count, were refined after results on those cases had been seen, though nothing was fitted to them."}, "values": {"host_band_gap_eV": 1.89, "stable_charges": [0, -1], "transition_levels": [{"charges": "0/-1", "rests_on": "a hydrogen-like model with r²SCAN's band mass", "above_valence_band_eV": 0.04, "below_conduction_band_eV": 1.85, "kind": "shallow acceptor"}]}}}, "agreement": "The functionals r²SCAN, HSE06 and DD-RSH-CAM agree that this defect can turn negative (an acceptor level), and that it is stable at a charge of 0 and −1. A level counts here however deep it is, and needn't dope the crystal. The one level that can be compared is (0/−1): r²SCAN, HSE06 and DD-RSH-CAM make it shallow by the same hydrogen-like model, and differ by under 1% of the gap. These results aren't independent: the hybrids start from r²SCAN's structures and spins, or from each other's, and try no other charge, and r²SCAN takes HSE06's band edges.", "formation_energy_from_the_elements_in_mid_gap": {"about": "The guest comes from its element at 0 K, and any atom that it replaces returns to its own, so no compound limits their chemical potentials. The Fermi level is in the middle of HSE06's gap, and each method has its own lowest charge there. The elements have r²SCAN's structures and magnetic orders in each method, but for weak moments and moves worth under 0.05 eV, and any change that r²SCAN found in a larger supercell is added in each. Unless it's noted otherwise, the r²SCAN and rev-vdW-DF2 values are VASP's, shifted by our DFT code's difference from it on single points in r²SCAN. The HSE06 value comes from the same code and supercells as its levels, with no dispersion forces. The rev-vdW-DF2 value comes from single points in VASP on r²SCAN's structures and spins, at each charge within 0.5 eV of the lowest in r²SCAN. HSE06's and rev-vdW-DF2's formation energies haven't been checked against measurements.", "r²SCAN": {"program": "VASP, shifted towards our DFT code", "charge": -1, "energy_eV": 2.24}, "HSE06": {"program": "our DFT code", "charge": -1, "energy_eV": 2.34, "by_charge_with_fermi_level_at_valence_band_top_eV": {"−1": 3.18}}, "rev-vdW-DF2": {"program": "VASP, shifted towards our DFT code", "charge": -1, "energy_eV": 1.8}, "agreement": {"on_the_sign": "they agree", "spread_eV": 0.54, "spread_as_percent_of_the_mean_size": 25}}, "explaining_quantities": {"about": "These are for the first supercell, and the charges that came out stable, except those whose energy is only an estimate. Each functional relaxes from the last one's structure, and stops once it's predicted to gain under 8 meV more (16 in r²SCAN, after its first step), so distances may be a few hundredths of an Å off its own minimum, or still the last one's. One k-point can split bonds that should be equal, by as much as 6% for a soft centre in a narrow gap, and so a splitting of that size doesn't show a real distortion. A guest's move off its site may be false too. Orbitals are Kohn–Sham ones at the supercell's one k-point, which misses the band edges, and count from that functional's own valence-band top with no correction for the cell's charge, so they aren't transition levels. The nearest atoms needn't all be bonded.", "host_band_edges_on_r²SCAN's_structure_with_the_mean_potentials_aligned": {"r²SCAN": {"valence_band_top_eV": 0.0, "conduction_band_bottom_eV": 1.28}, "HSE06": {"valence_band_top_eV": -0.18, "conduction_band_bottom_eV": 1.49}}, "host_static_permittivity_in_r²SCAN_principal_values": [12.6, 12.6, 12.6], "r²SCAN": {"moments_and_shares": "within VASP's atomic spheres", "nearest_atoms_of_the_replaced_atom_Å": {"Al": [2.45], "Ga": [2.46, 2.46, 2.46]}, "by_charge": {"-1": {"no_atom_moved_in_this_functional": true, "nearest_atoms_Å": {"Al": [2.01], "Ga": [2.05, 2.05, 2.05]}, "guest_off_its_site_Å": 0.04, "largest_move_of_a_host_atom_Å": 0.42, "the_cell's_moment_μB": 0, "highest_filled_orbital": {"eV": -0.5, "percent_on_the_guest": 1}, "lowest_empty_orbital": {"eV": 1.96, "percent_on_the_guest": 1}}}}, "HSE06": {"moments_and_shares": "Hirshfeld's and Voronoi's, in our DFT code", "nearest_atoms_of_the_replaced_atom_Å": {"Al": [2.45], "Ga": [2.46, 2.46, 2.46]}, "by_charge": {"-1": {"no_atom_moved_in_this_functional": true, "nearest_atoms_Å": {"Al": [2.01], "Ga": [2.05, 2.05, 2.05]}, "guest_off_its_site_Å": 0.04, "largest_move_of_a_host_atom_Å": 0.42, "the_cell's_moment_μB": 0, "highest_filled_orbital": {"eV": -0.54, "percent_on_the_guest": 1}, "lowest_empty_orbital": {"eV": 2.3, "percent_on_the_guest": 1}}}}, "DD-RSH-CAM": {"moments_and_shares": "Hirshfeld's and Voronoi's, in our DFT code", "nearest_atoms_of_the_replaced_atom_Å": {"Al": [2.45], "Ga": [2.46, 2.46, 2.46]}, "by_charge": {"-1": {"no_atom_moved_in_this_functional": true, "nearest_atoms_Å": {"Al": [2.0], "Ga": [2.05, 2.05, 2.05]}, "guest_off_its_site_Å": 0.04, "largest_move_of_a_host_atom_Å": 0.42, "the_cell's_moment_μB": 0, "highest_filled_orbital": {"eV": -0.52, "percent_on_the_guest": 1}, "lowest_empty_orbital": {"eV": 2.34, "percent_on_the_guest": 1}}}}}, "structure": {"host": {"relaxed_in": "r²SCAN", "relaxed_by": "our DFT code", "cell": {"a": 5.671}, "sites": [["Ga", "3c", 0, 0.5, 0.5], ["Al", "1a", 0, 0, 0], ["As", "4e", 0.2498, 0.2498, 0.2498]], "starting_structure": "an ordered model of a disordered alloy, made by putting other elements into a structure from the Materials Project or the Crystallography Open Database and relaxing it with the learned potential PET-OMat"}, "defect_in_r²SCAN": {"supercell_vectors_Å": [[-5.671, -5.671, 5.671], [-5.671, 5.671, 5.671], [-5.671, 0.0, -11.342]], "the_16_nearest_atoms_from_the_guest_by_charge_Å": {"-1": [["Al", -1.16, -1.16, -1.16], ["Ga", 1.19, -1.16, 1.19], ["Ga", 1.19, 1.19, -1.16], ["Ga", -1.16, 1.2, 1.19], ["As", 0.0, -2.73, -2.74], ["As", -2.75, -2.73, 0.0], ["As", -2.75, 0.0, -2.74], ["As", 0.02, -2.73, 2.79], ["As", 2.79, -2.74, 0.02], ["As", 0.03, 2.79, -2.74], ["As", -2.74, 2.8, 0.04], ["As", 2.79, 0.04, -2.76], ["As", -2.75, 0.05, 2.81], ["As", 2.78, 0.0, 2.78], ["As", -0.01, 2.79, 2.78], ["As", 2.78, 2.79, -0.01]]}}}, "notes": {"on all the methods": ["Charges from +1 to −1 were calculated, in a supercell of 48 atoms whose images lie 9.8 Å apart. There, at one mean-value k-point, away from Γ, VASP relaxed 18 defect structures with PBEsol, and then, with r²SCAN, the best at each charge that the defect held. A relaxation stops, often at its first step in the second functional, once it is predicted to gain under 4 meV more in the first or 8 meV in the second (16 after its first step), and that gain is counted. One that runs out of steps may have up to 50 meV left. The size correction (after Kumagai and Oba) uses a static permittivity of 12.6. Of the structures in PBEsol, 4 began from random distortions, at a charge of −1. Where PBEsol left other forms near the best there, the lowest few were relaxed in r²SCAN too. That stage found no clearly lower state that is counted.", "Only the nearest neighbours are listed, so longer bonds may be left out.", "Every value leaves out spin–orbit coupling, which in r²SCAN narrows the host's gap by 0.10 eV (8%).", "The host was relaxed with its symmetry kept. On a coarser k-mesh that both codes took, VASP's gap with the supercell's PAW files differs from our DFT code's in HSE06 by −0.017 eV (−1.0%), and in DD-RSH-CAM by −0.084 eV (−4.5%). The conduction-band bottom is set by our DFT code's gap, so depths below it from VASP's cells would change by as much against VASP's own.", "DD-RSH-CAM's share of exact exchange comes from the electronic permittivity in r²SCAN, and wasn't made self-consistent. Fitted to the screening in the random-phase approximation on r²SCAN's bands, its inverse range is 1.20 Å⁻¹.", "The search can still miss a lower structure. In 91 settled defects of a random sample, twelve further random starting structures at each charge that they held lowered the least energy at some Fermi level by over 0.1 eV in 11, in r²SCAN's first supercell. The median of those falls was 0.4 eV (17% of the gap), and the largest 1.9 eV. Counting unstable charges too, 27 of 424 states fell by over 0.1 eV. This record's values include no such further random structures.", "To scale any error here, 0.1 eV is 6% of this crystal's gap in HSE06. The tests and other runs of ours that the methods' notes cite mostly used earlier builds of the programs."], "on r²SCAN": ["Aligned by the mean electrostatic potential, HSE06's valence-band top lies 0.18 eV below r²SCAN's, and its conduction-band bottom 0.21 eV above r²SCAN's, whose gap is 1.28 eV with the supercell's settings. Unless it is said below, a deep level stays put while those edges move, so its depth changes by that edge's shift.", "With r²SCAN, VASP also relaxed the states that are stable or nearly so in a larger supercell, of 96 atoms whose images lie 13.9 Å apart, and corrected them likewise. That changed their energies by −0.02 eV at −1. In that cell they and the perfect crystal were last relaxed with four k-points in place of one, which by itself changed their energies by up to 0.01 eV. The results include those changes, while the structures are the first cell's. Any other charge takes the change of the nearest one that was repeated. Counting from the valence-band top, the first cell alone gave (0/−1) shallow, about 0.043 eV from the valence-band top by a hydrogen-like model.", "The level (0/−1) is shallow: no deeper state of its hole was found by a search that began in PBEsol, and a hydrogen-like model with a calculated band mass of 0.5 free-electron masses binds it by roughly 0.043 eV.", "At a charge of −1, it has 1 Al at 2.01 Å and 3 Ga at 2.05 Å, where As had 1 Al at 2.45 Å and 3 Ga at 2.46 Å.", "These energies put the crystal 3 meV per atom above its competing phases of other formulas, which is within the functional's error, so it is taken as level with them, which narrows the chemical potentials' range or fixes them.", "With the Fermi level at the valence-band top, the formation energy is 4.12 eV at a charge of +1. By these runs that charge is never stable, and in a larger cell the defect may not keep it.", "The chemical potentials rest on energies at 0 K in r²SCAN, by our DFT code, of the elements, the host and any competing phases, each relaxed within its symmetry and searched for lower magnetic states in small cells. Those phases were picked from lists of known and predicted crystals by earlier calculations and learned potentials' estimates, so one may have been missed. Unmeasured cells that seem to be only the host with a little of the guest weren't counted."], "on HSE06": ["Our DFT code then relaxed the perfect cell and three of the defect's structures in HSE06, on the same lattice. The perfect cell's atoms hardly moved. The valence-band top and the gap of 1.67 eV are HSE06's by our DFT code for the crystal's own cell, whose atoms were relaxed likewise, but on a k-mesh and with its symmetry kept. That hardly changed the gap.", "At each structure's end our DFT code searched for a lower electronic state, with the net spin free. The atoms were held in that search, so it can miss a state that is lower only once they have moved. For the states that count it found none more than 0.03 eV lower.", "With r²SCAN, VASP also relaxed the states that are stable or nearly so in a larger supercell, of 96 atoms whose images lie 13.9 Å apart, and corrected them likewise. That changed their energies by −0.02 eV at −1. In that cell they and the perfect crystal were last relaxed with four k-points in place of one, which by itself changed their energies by up to 0.01 eV. HSE06 wasn't run in that cell, and its energies at those charges are given the same changes. Any other charge takes the change of the nearest one that was repeated.", "As the Fermi level rises through the gap, the defect's charge goes from 0 to −1. (0/−1) is shallow: no deeper state of its hole was found, and a hydrogen-like model with a calculated band mass of 0.5 free-electron masses binds it by roughly 0.043 eV. No positive state was found to be stable in the gap.", "Counting from the valence-band top, the study from r²SCAN's energies, in the same gap, has (0/−1) shallow, about 0.043 eV from the valence-band top by a hydrogen-like model.", "At a charge of −1, it has 1 Al at 2.01 Å and 3 Ga at 2.05 Å, where As had 1 Al at 2.45 Å and 3 Ga at 2.46 Å.", "In HSE06 some of the charge is in a band at a charge of 0, so that state is left out.", "The defect's own relaxation in HSE06 gained 0.01 eV at +1 and 0.00 eV at −1.", "These further numbers aren't settled. A state at a charge of 0 isn't counted, since some of the charge is in a band. If it is counted, then by HSE06's own states, at +1, 0 and −1, (0/−1) lies 0.32 eV inside the valence band. The energy of so spread a hole depends on the cell. At its one k-point, the perfect crystal's highest filled level lies 0.67 eV below the valence-band top, and the hole gains up to 0.12 eV by exchange with itself.", "A shallow level's depth isn't the hybrid's own, since the model takes the mass and permittivity that the study in r²SCAN used."], "on DD-RSH-CAM": ["Our DFT code then relaxed the perfect cell and three of the defect's structures in DD-RSH-CAM, on the same lattice. The perfect cell's atoms moved by up to 0.01 Å, which gained 0.01 eV, and the defect's structures were given the same moves beforehand. The valence-band top and the gap of 1.89 eV are DD-RSH-CAM's by our DFT code for the crystal's own cell, whose atoms were relaxed likewise, but on a k-mesh and with its symmetry kept. That widened the gap by 0.01 eV. DD-RSH-CAM's share of exact exchange falls from 100% at short range to 9% at long range, which is the inverse of the crystal's electronic permittivity, and is half way between at 0.4 Å.", "At each structure's end our DFT code searched for a lower electronic state, with the net spin free. The atoms were held in that search, so it can miss a state that is lower only once they have moved. For the states that count it found none more than 0.03 eV lower.", "With r²SCAN, VASP also relaxed the states that are stable or nearly so in a larger supercell, of 96 atoms whose images lie 13.9 Å apart, and corrected them likewise. That changed their energies by −0.02 eV at −1. In that cell they and the perfect crystal were last relaxed with four k-points in place of one, which by itself changed their energies by up to 0.01 eV. DD-RSH-CAM wasn't run in that cell, and its energies at those charges are given the same changes. Any other charge takes the change of the nearest one that was repeated.", "As the Fermi level rises through the gap, the defect's charge goes from 0 to −1. (0/−1) is shallow: no deeper state of its hole was found, and a hydrogen-like model with a calculated band mass of 0.5 free-electron masses binds it by roughly 0.043 eV. No positive state was found to be stable in the gap.", "Counting from the valence-band top, the study from r²SCAN's energies, in HSE06's gap of 1.7 eV, has (0/−1) shallow, about 0.043 eV from the valence-band top by a hydrogen-like model.", "At a charge of −1, it has 1 Al at 2.00 Å and 3 Ga at 2.05 Å, where As had 1 Al at 2.45 Å and 3 Ga at 2.46 Å.", "In DD-RSH-CAM some of the charge is in a band at a charge of 0, so that state is left out.", "The defect's own relaxation in DD-RSH-CAM gained 0.01 eV at +1 and 0.00 eV at −1.", "These further numbers aren't settled. A state at a charge of 0 isn't counted, since some of the charge is in a band. If it is counted, then by DD-RSH-CAM's own states, at +1, 0 and −1, (0/−1) lies 0.24 eV inside the valence band. The energy of so spread a hole depends on the cell. At its one k-point, the perfect crystal's highest filled level lies 0.66 eV below the valence-band top, and the hole gains up to 0.17 eV by exchange with itself.", "A shallow level's depth isn't the hybrid's own, since the model takes the mass and permittivity that the study in r²SCAN used."]}, "run_times": ["HSE06 single point, with a search for lower states, in our DFT code (48 atoms): 221 s on 8 vCPUs (AMD EPYC).", "HSE06 relaxation, with a search for lower states, in our DFT code, 4 runs (48 atoms): 96 to 419 s each on 8 vCPUs (AMD EPYC, Intel Xeon).", "HSE06 band edges of the host in our DFT code, 2 runs (8 atoms): 16 to 22 s each on 16 vCPUs (AMD EPYC, Intel Xeon).", "HSE06 relaxation of the host's own cell in our DFT code (8 atoms): 14 s on 8 vCPUs (AMD EPYC).", "DD-RSH-CAM single point, with a search for lower states, in our DFT code (48 atoms): 241 s on 8 vCPUs (AMD EPYC).", "DD-RSH-CAM relaxation, with a search for lower states, in our DFT code, 4 runs (48 atoms): 134 to 294 s each on 8 vCPUs (AMD EPYC).", "DD-RSH-CAM band edges of the host in our DFT code, 2 runs (8 atoms): 21 to 25 s each on 16 vCPUs (AMD EPYC, Intel Xeon).", "DD-RSH-CAM relaxation of the host's own cell in our DFT code (8 atoms): 29 s on 8 vCPUs (Intel Xeon).", "HSE06 single point of a reference in our DFT code, 2 runs (2 to 4 atoms): 16 to 54 s each on 8 vCPUs (AMD EPYC).", "r²SCAN single point, with a search for lower states, in our DFT code, 2 runs (48 atoms): 27 s each on 8 vCPUs (AMD EPYC).", "r²SCAN single point of a reference in our DFT code, 2 runs (2 to 4 atoms): 4 to 5 s each on 8 vCPUs (AMD EPYC)."]}